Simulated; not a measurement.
{"formula": "Bi2MgS4", "space_group": "C2/m", "property": "Seebeck coefficient against doping and temperature", "of": {"carriers": "electrons"}, "method": {"name": "Boltzmann equation at a constant relaxation time, on HSE06's bands with spin–orbit coupling, as our own script fitted them to its levels and r²SCAN's", "program": "The DFT code and BoltzTraP2 26.3.1", "known_error": "In our only tests with gaps over 1 eV in r²SCAN, on three oxides and TiCoSb, whose gaps reach 2.2 eV, it fell short of all 14 measured coefficients, typically by a third. Our checks add no k-points between the lines that a note describes, so a value can occasionally be off by several times what they show, above all where many bands cross near an edge, as in a supercell."}, "notes": ["Each mass is that of one parabolic band with as many electrons and the same conductivity or Seebeck coefficient.", "While one sign of carrier conducts, the coefficient depends on how the relaxation time changes with energy, and not on its length. The second set of values has scattering in proportion to the density of states, which in doped crystals missed measurements by more, nearly always falling short, and sometimes had the wrong sign.", "The highest power factor is sought among the dopings of 10¹⁷ to 10²¹ per cm³ that give the coefficient the carriers' own sign, and leave the Fermi level within 0.5 eV of the gap.", "Doping only moves the Fermi level in the static crystal's bands, which is crude at 10²¹ per cm³. Phonon drag and polarons are left out, and whether the crystal can be so doped or so heated isn't calculated.", "The remaining notes are on the crystal's structure and ground state.", "Without spin–orbit coupling, the gap in r²SCAN of a compound of Pb, Bi or Po can be far wider than the real one, as it is in PbTe and Bi₂Te₃.", "With spin–orbit coupling a gap in r²SCAN is usually too narrow, so it needn't be nearer the real one than the gap without."], "caution": "Some of these results are doubtful; see the notes after them.", "structure": {"cell": {"a": 12.774, "b": 3.919, "c": 15.033, "beta": 114.83}, "sites": [["Bi", "4i", 0.222, 0, 0.37], ["Bi", "4i", 0.3532, 0, 0.1367], ["Mg", "2a", 0, 0, 0], ["Mg", "2c", 0, 0, 0.5], ["S", "4i", 0.0099, 0, 0.1717], ["S", "4i", 0.1659, 0, 0.6766], ["S", "4i", 0.3441, 0, 0.9605], ["S", "4i", 0.3936, 0, 0.5476]], "relaxed_in": "r²SCAN", "starting_structure": "a calculated one from the Open Quantum Materials Database"}, "values": {"net_doping_per_cm3": [1e+18, 1e+19, 1e+20, 1e+21], "seebeck_coefficient_microvolt_per_K": {"300 K": [-552, -354, -163, -10], "600 K": [-610, -411, -213, -43], "900 K": [-645, -447, -249, -77]}, "seebeck_coefficient_with_scattering_by_density_of_states_microvolt_per_K": {"300 K": [-504, -310, -140, 12], "600 K": [-586, -388, -194, -5], "900 K": [-620, -422, -224, -29]}, "seebeck_coefficient_by_axis_microvolt_per_K": {"best conducting": {"300 K": [-556, -359, -168, -10], "600 K": [-615, -417, -218, -38], "900 K": [-648, -449, -251, -66]}, "second": {"300 K": [-540, -342, -148, -8], "600 K": [-591, -392, -193, -61], "900 K": [-634, -436, -240, -106]}, "third": {"300 K": [-545, -349, -161, -17], "600 K": [-604, -406, -207, -81], "900 K": [-653, -455, -259, -133]}}, "conductivity_over_relaxation_time_1e18_per_ohm_m_s": {"300 K": [0.04, 0.39, 3.7, 17], "600 K": [0.032, 0.32, 3.0, 17], "900 K": [0.026, 0.26, 2.5, 16]}, "conductivity_over_relaxation_time_by_axis_1e18_per_ohm_m_s": {"best conducting": {"300 K": [0.083, 0.83, 7.9, 43], "600 K": [0.07, 0.7, 6.8, 41], "900 K": [0.059, 0.58, 5.6, 37]}, "second": {"300 K": [0.028, 0.28, 2.5, 6.3], "600 K": [0.02, 0.2, 1.8, 7.7], "900 K": [0.015, 0.15, 1.4, 8.4]}, "third": {"300 K": [0.0072, 0.071, 0.65, 1.9], "600 K": [0.0056, 0.055, 0.52, 2.6], "900 K": [0.0045, 0.045, 0.43, 3.0]}}, "undoped_seebeck_coefficient_microvolt_per_K": {"900 K": -406}, "undoped_seebeck_coefficient_with_scattering_by_density_of_states_microvolt_per_K": {"900 K": -682}, "undoped_seebeck_coefficient_by_axis_microvolt_per_K": {"best conducting": {"900 K": -605}, "second": {"900 K": -63}, "third": {"900 K": 55}}, "undoped_conductivity_over_relaxation_time_1e18_per_ohm_m_s": {"900 K": 0.00014}, "undoped_conductivity_over_relaxation_time_by_axis_1e18_per_ohm_m_s": {"best conducting": {"900 K": 0.00027}, "second": {"900 K": 8e-05}, "third": {"900 K": 5.8e-05}}, "undoped_carriers_of_each_sign_per_cm3": {"900 K": 3600000000000000.0}, "fermi_level_above_the_conduction_band_bottom_eV": {"300 K": [-0.1, -0.04, 0.03, 0.24], "600 K": [-0.26, -0.14, -0.01, 0.22], "900 K": [-0.43, -0.25, -0.07, 0.2]}, "conductivity_mass_in_electron_masses": {"300 K": [0.71, 0.72, 0.76, 1.7], "600 K": [0.88, 0.88, 0.93, 1.7], "900 K": [1.1, 1.1, 1.1, 1.8]}, "seebeck_mass_in_electron_masses": {"300 K": [1.6, 1.6, 1.5, 0.34], "600 K": [1.2, 1.2, 1.2, 0.73], "900 K": [1.1, 1.1, 1.0, 0.89]}, "highest_power_factor_over_relaxation_time_1e10_W_per_m_K2_s": {"300 K": 9.9, "600 K": 14, "900 K": 17}, "doping_at_that_power_factor_per_cm3": {"300 K": 9e+19, "600 K": 1e+20, "900 K": 2e+20}, "seebeck_coefficient_at_that_power_factor_microvolt_per_K": {"300 K": -172, "600 K": -186, "900 K": -187}, "gap_of_these_bands_eV": 1.79}, "ground_state": {"method": "r²SCAN", "program": "dft", "energy_above_hull_meV_per_atom": 0, "magnetic_order": "none"}, "notes_on_the_results": {"notes": ["The bands are r²SCAN's, corrected by a fit to HSE06's own levels at 36 k-points. Near the edges the fit misses a point that is left out of it by about 3 meV, on average.", "The bands have a gap of 1.79 eV, against a gap of 1.45 eV in r²SCAN with spin–orbit coupling.", "The sums count the calculated bands' states within 1.2 eV of the band edges, with BoltzTraP2's limit on the Fermi function's argument (fd._FD_XMAX) set to 60. For the second set, our script finds the mean squared velocity at each energy in bins of 0.005 meV, on up to eight randomly shifted k-meshes.", "BoltzTraP2 interpolated the bands from 2,398 k-points that symmetry leaves distinct, and misses further points near the edges by about 1 meV. The crystal's lattice planes lie up to 13.6 Å apart, so each k-point near a band edge was put on a line of 16 across the zone, at right angles to those planes. As a check, the sums were repeated with lines of half as many, and with a Fourier series that is smoother from one line to the next, each time with other random shifts. That changes the given tables of Seebeck coefficients and conductivities by 3% or less, with a coefficient's size taken as at least 86 μV/K and at most 500.", "The undoped values hang on the gap, and the coefficient above all on the assumption that electrons and holes have the same relaxation time. At 900 K they hold only for a perfect crystal, since a real one's defects can outnumber so few carriers. At 300 and 600 K so few carriers cross the gap that they aren't given.", "The values without an axis are for grains of all orientations side by side. In so low a symmetry the axes are the conductivity's principal ones, which are found anew at each doping and temperature. It can conduct under 5% as well along the third as it does at best, so the coefficient there is of little use."]}, "run_times": {"this_property": ["r²SCAN+SOC single point with band energies, 7 runs (14 atoms, 36 k-points): from 12 s (bands at 6 k-points) to 69 s (bands at 105 k-points) on 16 vCPUs (AMD EPYC), summing to 3.6 min.", "Gaussian-process model of a hybrid's correction to the bands, 3 runs: 1 to 2 s each on 4 vCPUs (Intel Xeon), summing to 5 s.", "HSE06+SOC single point with band energies, 2 runs (14 atoms, 15 k-points, light settings): 2.5 min (bands at 18 k-points) and 2.9 min (bands at 12 k-points) on 16 vCPUs (AMD EPYC).", "r²SCAN+SOC single point with band energies, 20 runs (14 atoms, 36 k-points): from 36 s to 2.8 min (both of those: bands at 105 k-points) on 16 vCPUs (Intel Xeon), summing to 28 min.", "BoltzTraP2, band interpolation and Boltzmann transport, 3 runs (14 atoms, 11 bands): from 16 s (1,206 irreducible k-points) to 60 s (2,398 irreducible k-points) on 4 vCPUs (AMD EPYC), summing to 2.2 min.", "Together these used 9.9 vCPU-hours."]}}